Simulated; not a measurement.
{"formula": "Cs2Ba3Cu2Sb2S10", "space_group": "C2/m", "property": "orbital make-up of the electronic states", "method": {"name": "r²SCAN+rVV10, with Löwdin's projections of the states", "program": "our DFT code", "known_error": "In our tests on 61 crystals, our DFT code and VASP agreed within 0.05 eV on a centre and 1 point on a share nine times in ten, but another choice of orbitals often changes a share by 10 to 60% of itself, and typically moves a centre by 0.1 eV, or by 0.3 for an early metal's d and 0.7 for a metal's p."}, "notes": ["Our DFT code projects the states on free atoms' orbitals, made orthogonal by Löwdin's method, and our own script averages over energy, so counts and shares are approximate.", "A shell's centre is the mean energy of the middle 80% of its filled states, over all its element's atoms, and its marks are the means around their 10% and 90% points. Its count includes its share of the bonds, so a formally empty shell has one too.", "The shares of the highest filled and the lowest empty state are means over any states that are degenerate with them. Those within 0.3 eV can differ, since a flatter band nearby can outweigh that state.", "The rest of the states lies in shells that aren't named, such as most elements' outer s, or in no orbital, as between the atoms. Most metals' empty p shells aren't projected on, so their neighbours' counts and shares take in part of that weight.", "The empty d shell of Ba is projected on for the shares, and not for the counts.", "The empty d shell of Cs isn't projected on, so the other atoms' shares take in part of that weight.", "The d shell of Ba is wide enough to take in part of the neighbours' states, so its weight in the filled states can be too high.", "These states are calculated without spin–orbit coupling, which would split Ba 5p, Cs 5p and Sb 5p.", "The remaining notes are on the crystal's structure and ground state.", "r²SCAN+rVV10 puts Cu's and Ag's filled d levels too high, so such a compound's gap is typically 0.6 to 1.1 eV too narrow, and can close."], "values": {"filled_shells": {"Cs 5p": {"electrons_per_atom": 6.0, "centre_eV": -8.6, "lower_mark_eV": -9.1, "upper_mark_eV": -7.9}, "Ba 5p": {"electrons_per_atom": 6.0, "centre_eV": -12.86, "lower_mark_eV": -13.5, "upper_mark_eV": -12.1}, "Cu 3d": {"electrons_per_atom": 9.7, "centre_eV": -1.88, "lower_mark_eV": -3.6, "upper_mark_eV": -0.5}, "Sb 5s": {"electrons_per_atom": 1.7, "centre_eV": -9.18, "lower_mark_eV": -14.2, "upper_mark_eV": -2.8}, "Sb 5p": {"electrons_per_atom": 2.7, "centre_eV": null, "lower_mark_eV": null, "upper_mark_eV": -1.6}, "S 3p": {"electrons_per_atom": 4.9, "centre_eV": -2.92, "lower_mark_eV": -5.8, "upper_mark_eV": -0.8}}, "shares_within_0.3_eV_of_the_valence_band_top_percent": {"S 3p": 59, "Cu 3d": 34, "Ba 5d": 2, "Sb 5p": 1, "the rest": 4}, "shares_within_0.3_eV_of_the_conduction_band_bottom_percent": {"S 3p": 58, "Sb 5p": 15, "Cu 3d": 3, "Ba 5d": 3, "Sb 5s": 1, "the rest": 20}, "shares_of_the_highest_filled_state_percent": {"S 3p": 58, "Cu 3d": 37, "Ba 5d": 1, "the rest": 4}, "shares_of_the_lowest_empty_state_percent": {"S 3p": 51, "Sb 5p": 20, "Ba 5d": 4, "Cu 3d": 3, "Sb 5s": 1, "the rest": 21}}, "structure": {"cell": {"a": 16.109, "b": 7.41, "c": 9.362, "beta": 116.67}, "sites": [["Cs", "4i", 0.2888, 0, 0.0665], ["Ba", "2a", 0, 0, 0], ["Ba", "4i", 0.1655, 0, 0.5117], ["Cu", "4h", 0, 0.2923, 0.5], ["Sb", "4i", 0.4336, 0, 0.7772], ["S", "4i", 0.3844, 0, 0.4906], ["S", "8j", 0.063, 0.1448, 0.7359], ["S", "8j", 0.1677, 0.2554, 0.2267]], "relaxed_in": "r²SCAN+rVV10", "starting_structure": "a calculated one from the Open Quantum Materials Database"}, "ground_state": {"method": "r²SCAN+rVV10", "program": "our DFT code", "energy_above_hull_meV_per_atom": 0, "magnetic_order": "none"}, "notes_on_the_results": {"notes": ["Part of Sb 5p lies far down, among the s bands, which pull its lower mark down to −12.6 eV, and can pull its centre too, which comes out at −4.72 eV, so neither is given as a value.", "Energies are from the valence-band top, and states are counted down to −12 eV, or −17 for Cs 5p, Ba 5p, Sb 5s, Sb 5p and S 3p. A shell may have gaps between its marks, so its centre is a mean and needn't be a level. Weight in a distant band can pull a mark far out, and the centre too.", "The highest energy at which Cs 5p holds most of the states is −8.10 eV, with no empty range between that and the next filled states. The highest energy at which Ba 5p holds most of the states is −12.55 eV, with no empty range between that and the next filled states."]}, "run_times": {"this_property": ["Our DFT code, r²SCAN+rVV10 single point with density of states, 2 runs (19 atoms, 48 k-points, 567-point k-mesh for the density of states): 71 to 75 s each on 16 vCPUs (AMD EPYC).", "Of these, the runs added for the analysis of the shells (methods run: r²SCAN+rVV10) used 20 vCPU-minutes.", "Of these, the runs added for the analysis of the band edges (methods run: r²SCAN+rVV10) used 19 vCPU-minutes.", "A calculation may also rest on runs that weren't added for it."]}}